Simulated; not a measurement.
{"formula": "Rb2YScTe4", "space_group": "P2/m", "property": "point defect", "of": {"defect": "Nd on Y's site"}, "method": {"name": "HSE06 supercell at one k-point, with the atoms held where r²SCAN+rVV10 left them after a search in PBEsol, and corrected for its size, with the 4f electrons of Nd held in the core, as many as Nd³⁺ has", "program": "VASP 6.6.1, with our DFT code for the band gap and the permittivities, and pydefect 0.10.1 for the correction", "known_error": "This sort of defect wasn't checked systematically, but donors' levels deeper than 0.1 eV were 0.3 eV from measured ones on average, and anion vacancies' 0.5 eV; any level at which the 4f shell of Nd gains or loses an electron is missing, and so is any charge that needs one."}, "notes": ["Charges from +2 to −2 were calculated, in a supercell of 48 atoms whose images lie 9.8 Å apart. There, at one mean-value k-point, away from Γ, VASP relaxed 15 defect structures with PBEsol, and then, with r²SCAN+rVV10, the best at each charge that the defect held. A relaxation stops, often at its first step in the second functional, once it is predicted to gain under 4 meV more in the first or 8 meV in the second, and that gain is counted. One that runs out of steps may have up to 50 meV left. The size correction (after Kumagai and Oba) uses a static permittivity of 7.7 to 15.2 by axis.", "The 4f electrons of Nd are held in the core, so any band edge, level or trapping that they would bring is left out.", "An electron that might trap itself beside it wasn't sought. Only the nearest neighbours are listed, so longer bonds may be left out.", "The remaining notes are on the crystal's structure and ground state.", "The gap in r²SCAN+rVV10 is typically 20 to 30% too narrow, by our tests.", "With spin–orbit coupling a gap in r²SCAN+rVV10 is usually too narrow, so it needn't be nearer the real one than the gap without."], "structure": {"cell": {"a": 7.622, "b": 4.396, "c": 8.789, "beta": 106.77}, "sites": [["Rb", "1a", 0, 0, 0], ["Rb", "1e", 0.5, 0.5, 0], ["Y", "1f", 0, 0.5, 0.5], ["Sc", "1g", 0.5, 0, 0.5], ["Te", "2m", 0.2433, 0, 0.6993], ["Te", "2n", 0.2786, 0.5, 0.306]], "relaxed_in": "r²SCAN+rVV10", "starting_structure": "a calculated one from the Alexandria database"}, "values": {"host_band_gap_eV": 1.76, "stable_charges": [0], "transition_levels": []}, "ground_state": {"method": "r²SCAN+rVV10", "program": "our DFT code", "energy_above_hull_meV_per_atom": 8, "magnetic_order": "none"}, "notes_on_the_results": {"notes": ["VASP then ran HSE06 on one of the defect's structures and on the perfect cell, with the atoms held. Those are the states that were stable in r²SCAN or might become so, and the hybrid hasn't tested any other charge. The valence-band top is the perfect cell's highest level, moved by r²SCAN's step from its k-point to the true top, and the gap of 1.8 eV is HSE06's by our DFT code. These values leave out spin–orbit coupling, which narrows the ground state's gap by 0.29 eV.", "The defect is neutral at every Fermi level, with no level found in the gap. No positive state was found to be stable in the gap. No negative state was found to be stable in the gap.", "Counting from the valence-band top, the study from r²SCAN+rVV10's energies, in the same gap, has no level in the gap.", "At a charge of 0, it has 6 Te at 3.14 Å, where Y had 6 Te at 3.08 Å."]}, "run_times": {"this_property": ["Our DFT code, r²SCAN single point, 2 runs (8 atoms): 12 s (36 k-points) and 16 s (140 k-points) on 4 vCPUs (Intel Xeon).", "Our DFT code, r²SCAN single point with band energies (8 atoms, 36 k-points, bands at 96 k-points): 5 s on 16 vCPUs (AMD EPYC).", "Our DFT code, r²SCAN single point with band energies, 2 runs (8 atoms): 12 s (36 k-points, bands at 21 k-points) and 15 s (72 k-points, bands at 4 k-points) on 4 vCPUs (Intel Xeon).", "Our DFT code, HSE06 single point with band energies (8 atoms, 48 k-points, bands at 2 k-points): 2.4 min on 16 vCPUs (Intel Xeon).", "Our DFT code, r²SCAN DFPT Γ-point phonons, permittivity and Born charges with their ground state (8 atoms, 80 k-points, further k-points of its own for the field's response): 43 s on 16 vCPUs (AMD EPYC).", "pydefect, finite-size charge corrections, 14 runs: 2 to 7 s each on 4 vCPUs (AMD EPYC), summing to 41 s.", "Its runs, timed or not, include those on the perfect crystal, and the semilocal search for the defect's structures."]}}